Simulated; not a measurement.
{"formula": "Nb3Ru5B2", "space_group": "P4/mbm", "property": "plasma frequency and Fermi velocity", "method": {"name": "r²SCAN", "program": "The DFT code and BoltzTraP2 26.3.1", "known_error": "In our tests on 28 metals, its plasma frequencies missed the measured ones by 13% in the median and were mostly too high, most of all in the magnets Fe and FeSn, at 1.7 and 2.6 times the measured."}, "notes": ["BoltzTraP2 interpolated the bands from 220 irreducible k-points. The sums over the Fermi surface are at 300 K, without spin–orbit coupling. The plasma frequency is Drude's, unscreened. All electrons are taken to have one mean free path λ, which isn't calculated. Correlations that make electrons heavier are left out."], "caution": "Some of these results are doubtful; see the notes after them.", "structure": {"cell": {"a": 9.407, "c": 2.999}, "sites": [["Nb", "2a", 0, 0, 0], ["Nb", "4g", 0.1762, 0.6762, 0], ["Ru", "2c", 0, 0.5, 0.5], ["Ru", "8j", 0.0713, 0.2184, 0.5], ["B", "4g", 0.3786, 0.8786, 0]], "relaxed_in": "r²SCAN", "starting_structure": "a calculated one from the Materials Project"}, "values": {"plasma_frequency_eV": 2.72, "rms_fermi_velocity_1e5_m_per_s": 4.31, "resistivity_times_mean_free_path_1e-16_ohm_m2": 31.6, "lowest_plasma_frequency_eV": 1.26, "highest_plasma_frequency_eV": 4.36, "resistivity_times_mean_free_path_along_best_axis_1e-16_ohm_m2": 13.8, "resistivity_times_mean_free_path_along_worst_axis_1e-16_ohm_m2": 87.8}, "ground_state": {"method": "r²SCAN", "program": "dft", "energy_above_hull_meV_per_atom": 0, "magnetic_order": "none"}, "notes_on_the_results": {"notes": ["The plasma frequency is 1.26 eV in the ab plane and 4.36 along c, with a root mean square of 2.72.", "The resistivity times λ is 87.8 × 10⁻¹⁶ Ω m² in the ab plane and 13.8 along c, with a harmonic mean of 31.6.", "Its free electrons move almost only along one direction. Such a metal often opens a gap by a Peierls distortion, which needs a larger cell or less symmetry than the relaxation allows."]}, "run_times": {"this_property": ["r²SCAN single point with band energies, 5 runs (20 atoms, 162 k-points): from 11 s (bands at 45 k-points) to 31 s (bands at 320 k-points) on 16 vCPUs (AMD EPYC), summing to 1.8 min.", "BoltzTraP2, band interpolation and Boltzmann transport, 3 runs (20 atoms): from 3 s (11 bands, 45 irreducible k-points) to 4 s (12 bands, 96 irreducible k-points) on 4 vCPUs, summing to 10 s.", "Together these used 29 vCPU-minutes."]}}